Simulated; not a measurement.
{"formula": "VCo3", "space_group": "P6_3/mmc", "property": "relaxed structure and ground state", "method": {"name": "vdW-DF-cx", "program": "VASP 6.6.1", "in_general": "The crystal is relaxed with density functional theory in VASP, a plane-wave PAW code, using vdW-DF-cx, a nonlocal van der Waals functional, with spin. DFT starts from a learned potential's guess (PET-MAD or PET-OMat) where that lies near the starting structure, and from the starting structure too where the guess goes far. A few collinear magnetic orders are tried wherever a moment survives, and the relaxation keeps the starting symmetry unless such an order lowers it. All this is at 0 K, for perfectly ordered crystals, without zero-point energy, spin–orbit coupling or a Hubbard U. VASP gives the energies, forces and stresses, and our own optimiser moves the atoms and the cell, with the stress corrected for the finite cutoff."}, "structure": {"cell": {"a": 4.917, "c": 11.985}, "sites": [["V", "2b", 0, 0, 0.25], ["V", "4f", "1/3", "2/3", 0.089], ["Co", "6h", 0.5045, 0.009, 0.25], ["Co", "12k", 0.1661, 0.3322, 0.5826]], "relaxed_in": "vdW-DF-cx", "starting_structure": "a calculated one from the Materials Project", "before_relaxation": {"space_group": "P6_3/mmc", "cell": {"a": 4.924, "c": 12.012}, "sites": [["V", "2b", 0, 0, 0.25], ["V", "4f", "1/3", "2/3", 0.089], ["Co", "6h", 0.5047, 0.0094, 0.25], ["Co", "12k", 0.1662, 0.3324, 0.5825]]}}, "values": {"volume_Å3_per_atom": 10.46, "density_g_per_cm3": 9.04, "formation_energy_eV_per_atom": -0.215, "band_gap_eV": 0.0, "magnetic_order": "none"}, "notes_on_the_results": {"notes": ["Relaxed VCo₃: space group P6_3/mmc, 24 atoms in the primitive cell, 10.46 Å³ per atom, 9.04 g/cm³", "Neighbours: V1 has 12 Co (6 at 2.45 and 6 at 2.46 Å) [anticuboctahedron]. V2 has 12 Co (3 at 2.42, 6 at 2.46 and 3 at 2.50 Å) [cuboctahedron]. Co1 has 8 Co (2 at 2.39, 4 at 2.45 and 2 at 2.52 Å) and 4 V (2 at 2.42 and 2 at 2.46 Å) [anticuboctahedron]. Co2 has 8 Co (2 at 2.43, 4 at 2.45 and 2 at 2.47 Å) and 4 V (1 at 2.45, 2 at 2.46 and 1 at 2.50 Å) [cuboctahedron]. The shortest V–V distance is 3.43 Å.", "Formation energy: −0.215 eV per atom, from bcc V (space group Im-3m) and ferromagnetic hcp Co (space group P6_3/mmc).", "Magnetism: no moments. No lower state came from starting with parallel or opposed spins.", "Band gap (vdW-DF-cx): none, so it is a metal. The density of states at the Fermi level, averaged over about 0.1 eV, is 0.69 per eV per atom."]}, "run_times": {"this_calculation": ["VASP, vdW-DF-cx single point, 13 runs: from 4.2 min (24 atoms, 147 k-points, light settings) to 79 min (48 atoms, 72 k-points, spin-polarised, light settings) on 32 vCPUs, summing to 3.1 h.", "The learned potential PET-OMat, finite-difference Hessian to precondition DFT's relaxation (24 atoms): 11 s on 4 vCPUs (Intel Xeon).", "VASP, vdW-DF-cx relaxation (24 atoms, 108 k-points, 4 steps): 21 min on 32 vCPUs (AMD EPYC).", "VASP, vdW-DF-cx single point with band energies (24 atoms, 256 k-points, bands at 72 k-points): 28 min on 32 vCPUs (AMD EPYC).", "Together these used 124 vCPU-hours."]}}